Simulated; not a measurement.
{"material": "A monolayer of ZrOI₂, of NbOI₂'s type", "method": "Plane-wave PAW DFT in VASP, with static nuclei and a dipole correction, for a free-standing layer. It's relaxed in r²SCAN+rVV10 at 700 eV and 8×4 k-points, and everything is relaxed again in each of r²SCAN, PBEsol and LDA. The polar form's lattice is relaxed. HSE06 gives single points on the r²SCAN+rVV10 structures, at 450 eV and 6×4 k-points. Levels are generalised Kohn–Sham ones, on the mesh and the lines of symmetry, or for HSE06 on its mesh and at the main method's edges and valleys. Spin–orbit coupling is left out unless it's named, and starts with spin were tried in r²SCAN+rVV10. The layer's type of structure is assumed, and it may never have been made in that form. The polar form is tested by shaking it and relaxing it again without symmetry, in one cell. A reversal is the same in every cell, on the polar form's lattice. Its path is a climbing-image elastic band without symmetry, by way of the lowest of several forms that lie midway between the polarities. Any other of those that lies under that band's top gets a band too, and the lowest top, to within 1%, is the barrier. It's tested for a lower way beside it, by its curvatures or, if it's a midway form, by a shake. HSE06's barrier is only the highest of its energies at the summits and wells of r²SCAN+rVV10's path, and not its own saddle's. Real layers switch by nuclei and moving walls, so the barrier gives no coercive field or Curie temperature. The FFT grids are set by hand, so that compared runs share them, and VASP warns wherever one is under its accurate size.", "definitions": "The layer has metal–oxygen chains along x, which halogens bridge along y, in a rectangular cell of 8 atoms. Its polar shift is the metals' along x, from midway between their oxygens. The pairing is the difference between the long and short metal–metal distances along y. The polarisation is the dipole per area, from Berry phases on the straight way from no shift, and the effective charge is a metal's share of that dipole over the shift.", "known_errors": ["Against measurements, r²SCAN+rVV10's mean absolute error, as a share of their mean, is 0.4% for lattice constants (16 values; 8% in changes between like cases, with 15 of 16 the right way; mark met); 21% for polar displacements in the types of NbOI₂ and CuInP₂S₆ (8 values, mostly too low; 33% in changes between like cases, with 5 of 5 the right way; mark missed); 5% for the metals' pairing in NbOI₂'s type (3 values, mostly too high; 16% in changes between like cases, with 3 of 3 the right way; mark met); and it's right on whether one cell is polar, antipolar or centred for 17 of 17 compounds (mark met). The marks are our own, and were set beforehand. Nearly all those measurements are of bulk crystals, and some at room temperature. They don't include the lattices of SnS, SnSe, GeS or GeSe, on which the methods differ far more.", "Polarisations and barriers weren't checked against measurements. In an early sample of these monolayers, r²SCAN+rVV10's barriers differ from the RPA's by 4.6% (4 cases, mostly above, and 8% at worst). A barrier depends steeply on the lattice. Repeats with other shakes and four times the search found no lower form, and moved the relaxed barriers by up to 0.2 meV a cell in SnS, GeSe and In₂Se₃, and 2.5 meV (0.9%) in CuInP₂S₆.", "In an early sample, Quantum ESPRESSO differs from VASP by 0.1% (2 cases, mostly below, and 0.8% at worst) in the polarisation, and 3.0% (2 cases, and 47% at worst) in the barrier. Each such percentage is the sum of the differences' sizes over the sum of the values'. A later case can differ by more than the sample's worst.", "Band edges and gaps weren't checked against measurements. These methods' gaps, HSE06's included, are usually under a free layer's quasiparticle gap."], "verdict": {"r²SCAN+rVV10": "It has no polar well along x. When shaken it falls by 5.1 meV a cell, to a form whose shift is 0.00 Å in size. So no barrier is given.", "r²SCAN": "It has no polar well along x. When shaken it falls by 3.9 meV a cell, to a form whose shift is 0.00 Å in size. So no barrier is given.", "PBEsol": "It has no polar well along x. When shaken it falls by 12.5 meV a cell, to a form whose shift is 0.00 Å in size. So no barrier is given.", "LDA": "It has no polar well along x. When shaken it falls by 18.1 meV a cell, to a form whose shift is 0.00 Å in size. So no barrier is given.", "methods_agree_on_whether_it_has_a_stable_polar_form": "yes"}, "form_relaxed_from_a_polar_start": {"r²SCAN+rVV10": {"lattice_A": [3.98, 8.254], "thickness_A": 4.19, "polar_shift_A": 0.0, "pairing_A": 0.0}, "r²SCAN": {"lattice_A": [3.987, 8.321], "thickness_A": 4.18, "polar_shift_A": 0.0, "pairing_A": 0.001}, "PBEsol": {"lattice_A": [3.973, 8.175], "thickness_A": 4.17, "polar_shift_A": 0.0, "pairing_A": 0.0}, "LDA": {"lattice_A": [3.951, 8.076], "thickness_A": 4.15, "polar_shift_A": 0.0, "pairing_A": 0.001}, "r²SCAN+rVV10_bonds_A": ["Zr: 2 O at 1.99, 4 I at 2.94"], "gap_eV": {"r²SCAN+rVV10": 1.285, "r²SCAN": 1.321, "PBEsol": 0.918, "PBEsol with spin–orbit coupling": 0.868, "LDA": 0.817, "HSE06": 1.907}, "valence_and_conduction_edges_against_the_vacuum_above_eV": {"r²SCAN+rVV10": [-5.955, -4.67], "r²SCAN": [-5.97, -4.649], "PBEsol": [-5.673, -4.755], "PBEsol with spin–orbit coupling": [-5.601, -4.734], "LDA": [-5.797, -4.98], "HSE06": [-6.332, -4.425]}, "their_places": {"r²SCAN+rVV10": ["Γ", "Γ"], "PBEsol with spin–orbit coupling": ["Γ", "Γ"], "HSE06": ["Γ", "Γ"]}}, "other_forms'_energies_on_that_lattice_meV_per_cell": {"with no polar shift": {"r²SCAN+rVV10": 0.0, "r²SCAN": 0.0, "PBEsol": 0.0, "LDA": 0.0}, "with the cell's two metals shifted opposite ways": {"r²SCAN+rVV10": "relaxes to no shift", "r²SCAN": "relaxes to no shift", "PBEsol": "relaxes to no shift", "LDA": "relaxes to no shift"}}, "other_forms'_energies_on_their_own_lattices_meV_per_cell": {"with no polar shift": {"r²SCAN+rVV10": 0.0, "r²SCAN": 0.0, "PBEsol": 0.0, "LDA": 0.0}, "with the cell's two metals shifted opposite ways": {"r²SCAN+rVV10": "relaxes to no shift", "r²SCAN": "relaxes to no shift", "PBEsol": "relaxes to no shift", "LDA": "relaxes to no shift"}}, "other_forms_in_larger_cells": {"search": "The learned potential PET-MAD relaxed 96 shaken starts in cells of 1×1, 2×1 and 1×2, on the polar form's lattice. It found no other form lower than 10 meV an atom above the polar one."}, "r²SCAN+rVV10_structure_relaxed_from_a_polar_start": {"cell_A": [[3.9802, 0.0, 0.0], [0.0, 8.2537, 0.0], [0.0, 0.0, 19.0]], "fractional_positions": {"Zr": "0.0126 0.7500 0.5000; 0.0126 0.2500 0.5000", "O": "0.5125 0.7501 0.5000; 0.5125 0.2499 0.5000", "I": "0.0125 0.0000 0.6103; 0.0125 0.0000 0.3897; 0.0124 0.5000 0.6103; 0.0124 0.5000 0.3897"}}, "run_times": ["r²SCAN+rVV10 relaxation in VASP, 5 runs (8 atoms): 232 to 1,976 s each on 16 vCPUs (AMD EPYC, Intel Xeon).", "r²SCAN+rVV10 single point and bands in VASP (8 atoms): 470 s on 32 vCPUs (AMD EPYC).", "r²SCAN+rVV10 relaxation in VASP, 4 runs (8 atoms): 276 to 1,848 s each on 32 vCPUs (AMD EPYC).", "r²SCAN relaxation in VASP, 4 runs (8 atoms): 281 to 2,825 s each on 16 vCPUs (AMD EPYC).", "r²SCAN single point and bands in VASP (8 atoms): 355 s on 32 vCPUs (Intel Xeon).", "r²SCAN relaxation in VASP, 3 runs (8 atoms): 750 to 1,084 s each on 32 vCPUs (AMD EPYC, Intel Xeon).", "PBEsol relaxation in VASP, 4 runs (8 atoms): 170 to 1,825 s each on 8 vCPUs (AMD EPYC, Intel Xeon).", "PBEsol single point and bands in VASP (8 atoms): 304 s on 16 vCPUs (Intel Xeon).", "PBEsol single point and bands with spin–orbit coupling in VASP (8 atoms): 937 s on 32 vCPUs (AMD EPYC).", "PBEsol relaxation in VASP, 3 runs (8 atoms): 535 to 1,050 s each on 16 vCPUs (AMD EPYC, Intel Xeon).", "LDA relaxation in VASP, 3 runs (8 atoms): 156 to 1,294 s each on 8 vCPUs (AMD EPYC, Intel Xeon).", "LDA single point and bands in VASP (8 atoms): 303 s on 16 vCPUs (AMD EPYC).", "LDA relaxation in VASP, 3 runs (8 atoms): 541 to 1,164 s each on 16 vCPUs (AMD EPYC, Intel Xeon).", "HSE06 single point in VASP (8 atoms): 819 s on 32 vCPUs (AMD EPYC).", "r²SCAN+rVV10 single points with spin in VASP (8 atoms): 994 s on 16 vCPUs (AMD EPYC).", "a search for other forms with the learned potential PET-MAD (16 atoms): 138 s on 16 vCPUs (AMD EPYC)."]}